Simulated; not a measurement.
{"formula": "C4H8O8V", "space_group": "Aea2", "property": "relaxed structure and formation energy", "method": {"name": "r²SCAN+U+rVV10 (U = 1 eV on V)", "program": "dft", "known_error": "On molecular and organic crystals with hydrogen in our tests, none with a Hubbard U, it put 14 formation energies 0.1 eV per atom below their measured enthalpies, and made volumes 5% too small, on average. Its competing phases and elements may have used any of our builds. Put on one zero, their energies agreed within 0.13 meV per atom in nine of ten, but about one magnetic run in fifty ended in another state."}, "notes": ["The hull is built from a list of measured and predicted phases of these elements, in the same method. Most of those were relaxed by a learned potential and then loosely by DFT, which in a few left the potential's cell as it was.", "The energies of the metals with a U, and of O₂, F₂ and Cl₂, each have a shift that is fitted to measured formation enthalpies.", "The formation energy leaves out zero-point energy, which matters with so much hydrogen.", "An organic compound can lie far above the hull and still keep, since its bonds change only over high barriers.", "The groups are judged by their atoms' distances, and leave out bonds to metals.", "A label such as H1 counts that element's sites, in the structure's order.", "The formation energy is relative to V's fitted energy, H₂ molecules, graphite and O₂'s fitted energy.", "Our list of phases has no other structure of this formula, so none was compared.", "In our tests on six oxides and oxyhalides of Ti or V with one d electron, the gap in r²SCAN with a U was 0.1 to 0.7 eV too narrow in three, but about 0.8 too wide in the three whose measured gaps are only 0.1 to 0.2 eV.", "r²SCAN+U+rVV10 can choose the wrong magnetic order, or give one to a crystal that really has none.", "A U can give moments to a compound with one d electron that really has none, as it does the metal SrVO₃, and VO₂, whose ions really pair."], "caution": "Some of these results are doubtful; see the notes after them.", "structure": {"cell": {"a": 8.628, "b": 10.851, "c": 8.475}, "sites": [["V", "4a", 0, 0, -0.0052], ["H", "8b", 0.0142, 0.1523, 0.4019], ["H", "8b", 0.1588, 0.4368, 0.9187], ["H", "8b", 0.2254, 0.15, 0.1075], ["H", "8b", 0.2081, 0.1592, 0.9199], ["C", "8b", 0.0716, 0.4022, 0.8367], ["C", "8b", 0.1457, 0.3233, 0.7109], ["O", "4a", 0, 0, 0.2528], ["O", "4a", 0, 0, 0.8073], ["O", "8b", 0.1231, 0.3526, 0.5673], ["O", "8b", 0.1985, 0.1017, 0.0105], ["O", "8b", 0.2253, 0.2328, 0.7522]], "relaxed_in": "r²SCAN+U+rVV10 (U = 1 eV on V)", "before_relaxation": {"source": "a measured one from the Crystallography Open Database", "space_group": "Aea2", "cell": {"a": 8.919, "b": 10.889, "c": 8.593}, "sites": [["V", "4a", 0, 0, 0], ["H", "8b", 0.0031, 0.145, 0.3918], ["H", "8b", 0.1451, 0.4333, 0.9053], ["H", "8b", 0.2039, 0.1464, 0.0868], ["H", "8b", 0.2238, 0.1429, 0.9269], ["C", "8b", 0.0701, 0.4022, 0.8336], ["C", "8b", 0.142, 0.3243, 0.7097], ["O", "4a", 0, 0, 0.2533], ["O", "4a", 0, 0, 0.8154], ["O", "8b", 0.1235, 0.3546, 0.5685], ["O", "8b", 0.1894, 0.105, 0.0118], ["O", "8b", 0.2162, 0.2334, 0.7522]]}}, "values": {"formation_energy_eV_per_atom": -1.061, "energy_above_hull_meV_per_atom": 124, "band_gap_eV": 2.75, "gap_is_direct": false, "least_direct_gap_eV": 2.77, "density_g_per_cm3": 1.97, "volume_Å3_per_atom": 9.45, "magnetic_order": "ferromagnetic", "kind_of_order_is_decided_in_this_method": false, "net_moment_μB_per_formula_unit": 1.0, "covalent_groups_of_non_metals_per_formula_unit": {"C4H4O5": 1, "H2O": 2}, "dimensions_of_bonding": 0, "is_polar": true, "nearest_neighbours_Å": {"H–O": 0.99, "H–C": 1.09, "C–O": 1.25, "V–O": 1.59}, "neighbours": {"V": "6 O (1 at 1.59 and 5 at 2.02 to 2.19 Å) [VO₆ octahedron, uneven bonds, angles 72 to 108°]", "H1 and H2": "1 C at 1.09 to 1.10 Å", "H3 and H4": "1 O at 0.99 to 1.00 Å, facing 1 O at 1.58 to 1.64 Å (O–H···O 170 to 176°)", "C1": "2 H at 1.09 and 1.10 Å (109° apart), 1 O at 1.42 Å and 1 C at 1.51 Å (O–C–C 105°)", "C2": "2 O at 1.25 and 1.27 Å (123° apart) and 1 C at 1.51 Å", "O1": "2 C at 1.42 Å (120° apart) and 1 V at 2.19 Å", "O2": "1 V at 1.59 Å", "O3": "1 C at 1.27 Å and 1 V at 2.02 Å (C–O–V 125°)", "O4": "2 H at 0.99 and 1.00 Å (107° apart) and 1 V at 2.04 Å", "O5": "1 C at 1.25 Å"}, "lowest_mixture_of_other_formulas": [{"formula": "H2O", "space_group": "R-3", "share_of_atoms": 0.357, "formation_energy_eV_per_atom": -1.085, "structure_is_from": "the Materials Project"}, {"formula": "V(OH)3", "space_group": "R-3", "share_of_atoms": 0.333, "formation_energy_eV_per_atom": -1.631, "structure_is_by_analogy": true}, {"formula": "CO2", "space_group": "Pa-3", "share_of_atoms": 0.179, "formation_energy_eV_per_atom": -1.419, "structure_is_from": "the Materials Project"}, {"formula": "C", "share_of_atoms": 0.131}], "energy_above_that_mixture_meV_per_atom": 124}, "measured": ["Measured at an unlisted temperature: a = 8.919 Å, b = 10.889 Å and c = 8.593 Å (Dalton Transactions, 2003; COD 7012756). The relaxed volume is 4.9% smaller. In the measured cell, the relaxed fractional coordinates put every atom but H within 0.09 Å of its measured place, and every H within 0.27 Å. A measured place of H is often rough, above all where it was found with X-rays, which hardly see H and put it too near the atom that it is bonded to.", "Measured: volume 9.94 Å³/atom (293 K, diffraction)."], "notes_on_the_results": {"notes": ["DFT reaches this structure both by itself and after a learned potential has taken the relaxation's first steps. No distortion of lower symmetry was looked for, except any that an order of spins or orbitals brings, so the crystal may be unstable against one.", "The lowest orders that were compared lie within 1 meV per magnetic atom of each other, so in this method the crystal would order only below about 10 K, if at all, unless other pairs of spins couple more strongly.", "The strongest bonds, judged by their lengths, form separate VH₈C₄O₈ groups, and the shortest contact between those is H–O at 1.58 Å. Between atoms other than H it is O–O at 2.58 Å.", "The relaxed crystal is itself among the listed phases, and the Materials Project or the COD lists a sample in its space group.", "The magnetic order is undecided, since the lowest states are too close to rank with confidence.", "Occupations of the d shells' natural orbitals, out of 1 for each spin, with U = 1 eV on V: V, majority 0.98, 0.37, 0.32, 0.31, 0.20 and minority 0.32, 0.25, 0.22, 0.19, 0.07.", "The electrons with a U may settle in several states, and this is the lowest that a search found in this cell.", "The band gap is indirect, from Γ to the zone-boundary point k = (0.5, 1, 0). Both edges of the gap belong to the majority spin. The least direct gap within one spin lies at Γ. Here k is in the reciprocal axes of the conventional cell."]}, "run_times": {"relaxation_and_ground_state": ["The learned potential PET-OMat, first guess at the structure, which DFT may not use (42 atoms): 11 s on 4 vCPUs (Intel Xeon).", "r²SCAN+U+rVV10 single point, 15 runs (spin-polarised): from 7 s (84 atoms, 8 k-points, light settings) to 45 s (84 atoms, 16 k-points, light settings) on 16 vCPUs, summing to 5.0 min.", "r²SCAN+U+rVV10 single point (42 atoms, 16 k-points, light settings): 14 s on 4 vCPUs (Intel Xeon).", "r²SCAN+U+rVV10 search for the lowest filling of the orbitals, 3 runs (42 atoms, 8 k-points, spin-polarised, light settings): 40 to 57 s each on 4 vCPUs (Intel Xeon), summing to 2.5 min.", "r²SCAN+U+rVV10 relaxation, 6 runs (spin-polarised): from 46 s (42 atoms, 108 k-points, 2 steps) to 2.3 min (42 atoms, 32 k-points, 13 steps) on 16 vCPUs (Intel Xeon), summing to 7.7 min.", "r²SCAN+U+rVV10 single point with band energies, 2 runs (42 atoms, 128 k-points, spin-polarised): 39 s (bands at 12 k-points) and 47 s (bands at 32 k-points) on 16 vCPUs (Intel Xeon).", "Together these used 4.0 vCPU-hours."]}}